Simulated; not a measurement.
{"material": "amorphous SiO₂/largely crystalline HfO₂ with an oxide layer of 50% B and 50% Bi", "family": "dipole layers between amorphous silica and largely crystalline hafnia", "design": {"dopant": "Bi", "codopant": "B", "share": 50}, "added_cations_1e14_per_cm2": {"B": 3.63, "Bi": 3.63}, "method": "Learned potentials made this structure. NEP89 quenched the two films, and PET-MAD relaxed them, and then, with every mass set to 25 u, melted the middle of the stack at 5000 K, held it at 3200 K for 4.5 ps, cooled it to 1400 K in 9 ps and then to 100 K, and relaxed it. r²SCAN at 500 eV (PAW, Γ point, dipole correction) then relaxed it for up to 12 steps, towards 0.12 eV/Å. Atoms tagged 0 stayed where the potentials put them, and those tagged 2 moved as one body. The undoped stacks' and crystalline oxides' values were calculated beforehand in the DFT code, with the same PAW files. A threshold shift is the vacuum step of a blank, which is the same stack with a layer of HfO₂, less this stack's.", "check_against_measurements": "This method missed its check: for six elements, differences between mean shifts were 0.32 V off, where 0.25 was allowed and predicting no change gives 0.44. That supports a large change's direction, and not its size. The other quantities are unchecked. No measured shift was compared for B. No measured shift was compared for Bi.", "limits": "There is no silicon channel, gate metal or fixed charge, and the layer was put at the interface by hand. The potentials have no explicit long-range electrostatics. PET-MAD's energies favour large dipoles more than r²SCAN's do, so it probably exaggerates differences between layers. The slab's free faces can set its gap. The melt's height is fixed by an assumed volume for each oxide, which the added thickness mostly repeats.", "note": "This is one small glass. Its step scatters from glass to glass by 0.6 to 1.2 V, depending on the layer, so only the mean of many is a prediction. A state's shares are as the DFT code divides it among the atoms, and another division would give other shares.", "zero_of_the_shifts": "The blank only adds HfO₂ to HfO₂, which should shift nothing, yet its vacuum step lies 0.26 ± 0.05 V from that of the stack with no layer, for an unknown cause. So the zero of these shifts is unsure by about that much, and those from the blank were mostly more negative than the measured ones.", "threshold_shift_of_all_cells_V": {"mean": -0.601, "standard_error": 0.066, "cells": 128, "mean_from_the_stack_with_no_layer": -0.336}, "r2SCAN": {"vacuum_step_hafnia_less_silica_eV": -0.692, "slab_gap_eV": 3.707, "highest_filled_state_shares": {"Si": 0.02, "O": 0.77, "Hf": 0.02, "Bi": 0.19, "B": 0.0}, "lowest_empty_state_shares": {"Si": 0.03, "O": 0.42, "Hf": 0.04, "Bi": 0.5, "B": 0.0}, "threshold_shift_V": -0.704, "largest_force_left_eV_per_angstrom": 0.089, "dopants": {"B": {"effective_coordination_number": 2.99, "oxygen_bond_angstrom": 1.372, "share_of_its_oxygens_on_Si": 0.18, "share_of_its_oxygens_on_Hf": 0.73}, "Bi": {"effective_coordination_number": 3.98, "oxygen_bond_angstrom": 2.21, "share_of_its_oxygens_on_Si": 0.4, "share_of_its_oxygens_on_Hf": 0.67}}, "Si_O_Si_bridges": 43, "oxygens_on_one_Si": 10, "O_O_bonds": 0}, "structure_from_the_learned_potentials": {"cell_angstrom": [10.5, 10.5, 29.0], "elements": "Si O O Si O O O O O O O O O O Si O O O O Si O Si O Si O O O Si O O Si O Si Si O O O O O Si O O Si Si Si Si Si O O O O O O Si Si O O O Si Si Si Si O O O O O O Si Si O O O O Hf O O Hf Hf O O Hf O O O O O Hf Hf O O Hf Hf O O Hf O O O O O Hf O O O Hf Hf Hf O O Hf O O O Hf O O O O O O O O Hf O Hf Hf Hf Hf O O O O O O O O Hf Hf Hf Hf O O O O O Bi O B O B Bi O Bi B O O Bi O O B O O O", "tags": "10011111001101001000000010101101100110010001010000011001001111001111100122122122222111111222112121112121222112121222112211221121211122121222111111111111111111111111", "positions_angstrom": [[5.729, 5.693, 9.781], [6.033, 1.217, 6.216], [3.886, 8.082, 8.532], [3.953, 6.735, 11.997], [0.81, 2.374, 11.562], [0.21, 7.368, 11.61], [0.001, 0.788, 9.397], [6.462, 4.283, 10.19], [4.447, 2.524, 7.943], [1.002, 2.716, 5.18], [0.897, 8.783, 13.697], [7.469, 1.783, 10.95], [8.086, 0.843, 7.902], [1.556, 7.526, 9.64], [3.244, 1.565, 8.473], [6.092, 9.52, 7.748], [2.718, 7.797, 11.976], [9.304, 9.105, 7.951], [6.905, 5.936, 5.945], [1.547, 9.244, 5.783], [5.449, 5.414, 8.195], [9.769, 4.477, 8.412], [0.288, 3.91, 7.312], [2.596, 6.413, 5.906], [7.968, 4.532, 14.489], [10.462, 9.365, 5.504], [8.43, 9.97, 10.132], [6.982, 0.121, 6.919], [5.258, 7.637, 12.34], [3.795, 5.698, 13.216], [2.14, 1.703, 5.794], [1.631, 5.103, 11.232], [6.102, 8.38, 11.175], [4.805, 9.402, 8.72], [7.857, 9.764, 5.85], [8.849, 3.378, 9.217], [2.539, 1.585, 9.935], [8.753, 5.523, 7.722], [1.642, 5.239, 5.308], [1.238, 3.838, 12.231], [5.622, 3.816, 6.044], [9.032, 7.354, 5.887], [8.516, 5.862, 6.158], [7.94, 0.21, 11.475], [4.952, 2.414, 6.392], [1.129, 1.036, 10.598], [9.152, 8.893, 6.316], [4.192, 6.049, 5.887], [2.104, 0.169, 5.242], [2.278, 7.878, 5.201], [9.487, 4.816, 5.297], [4.324, 5.925, 10.611], [1.299, 10.069, 11.355], [5.515, 5.344, 6.559], [2.284, 7.912, 8.284], [5.234, 9.395, 10.255], [2.138, 6.531, 7.461], [2.01, 1.713, 7.43], [9.169, 10.491, 8.82], [1.274, 8.598, 12.163], [0.84, 6.334, 10.482], [7.783, 3.356, 10.48], [3.814, 0.082, 8.31], [1.738, 9.137, 7.387], [10.385, 5.475, 9.536], [9.01, 0.401, 12.632], [6.589, 7.081, 10.21], [2.53, 3.67, 13.205], [6.101, 1.51, 15.707], [0.465, 4.179, 5.722], [3.65, 2.209, 5.445], [6.987, 9.461, 12.003], [7.334, 10.055, 23.754], [2.086, 3.044, 23.771], [7.721, 8.375, 19.738], [2.086, 10.048, 23.759], [4.529, 6.54, 23.82], [2.208, 8.179, 19.667], [5.958, 3.044, 22.28], [9.773, 3.047, 23.817], [7.333, 3.051, 23.748], [0.713, 10.049, 22.288], [9.775, 6.551, 23.811], [6.33, 3.092, 19.917], [0.803, 3.27, 20.216], [1.323, 7.811, 17.918], [3.446, 6.446, 19.668], [5.082, 3.121, 17.986], [7.536, 4.874, 19.64], [2.086, 6.551, 23.77], [4.53, 3.038, 23.815], [0.715, 3.05, 22.296], [2.071, 4.846, 19.608], [4.602, 1.85, 16.292], [10.099, 4.798, 22.002], [4.339, 10.412, 17.422], [2.122, 8.296, 21.808], [6.236, 9.882, 20.208], [8.54, 4.708, 17.484], [6.938, 2.694, 16.646], [7.37, 8.298, 21.803], [7.007, 5.056, 16.126], [10.097, 8.3, 21.996], [5.352, 1.188, 18.634], [2.125, 4.801, 21.815], [8.628, 8.299, 23.385], [3.378, 1.291, 23.393], [7.156, 1.066, 19.706], [0.904, 6.607, 20.149], [7.372, 4.806, 21.799], [10.166, 10.331, 18.605], [4.529, 10.041, 23.818], [8.74, 6.488, 19.522], [9.775, 10.049, 23.811], [8.625, 1.299, 23.382], [7.369, 1.299, 21.796], [0.97, 9.799, 20.016], [6.258, 6.631, 20.142], [10.098, 1.302, 21.998], [4.842, 1.292, 21.996], [9.148, 8.584, 18.132], [9.616, 2.056, 15.564], [4.847, 4.795, 22.005], [3.378, 8.29, 23.393], [8.948, 3.173, 19.591], [4.979, 6.968, 18.484], [8.625, 4.798, 23.385], [10.212, 6.556, 18.019], [5.96, 10.044, 22.285], [5.043, 4.446, 15.994], [0.577, 10.106, 16.73], [8.274, 0.881, 17.978], [2.122, 1.303, 21.808], [4.846, 8.292, 22.002], [6.549, 8.306, 18.021], [7.335, 6.55, 23.764], [0.852, 4.954, 18.062], [0.716, 6.549, 22.293], [5.964, 6.545, 22.29], [3.381, 4.792, 23.398], [8.981, 2.639, 17.237], [3.934, 8.785, 18.628], [8.735, 10.149, 20.091], [6.082, 5.061, 18.176], [6.682, 1.678, 14.241], [6.094, 10.416, 16.18], [7.825, 8.76, 16.26], [3.967, 6.402, 16.806], [10.281, 2.803, 19.479], [2.887, 4.954, 15.213], [1.906, 10.396, 16.792], [8.711, 2.287, 13.666], [8.473, 4.114, 11.724], [8.937, 5.675, 13.044], [3.077, 4.733, 13.868], [2.501, 0.672, 17.747], [0.082, 4.4, 13.233], [1.511, 7.805, 15.543], [3.464, 3.744, 18.738], [0.056, 1.926, 18.449], [3.963, 5.303, 16.017], [2.829, 9.682, 16.018], [6.946, 6.932, 15.755], [10.007, 7.043, 16.051]]}, "structure_after_r2SCAN": {"cell_angstrom": [10.5, 10.5, 29.0], "elements": "Si O O Si O O O O O O O O O O Si O O O O Si O Si O Si O O O Si O O Si O Si Si O O O O O Si O O Si Si Si Si Si O O O O O O Si Si O O O Si Si Si Si O O O O O O Si Si O O O O Hf O O Hf Hf O O Hf O O O O O Hf Hf O O Hf Hf O O Hf O O O O O Hf O O O Hf Hf Hf O O Hf O O O Hf O O O O O O O O Hf O Hf Hf Hf Hf O O O O O O O O Hf Hf Hf Hf O O O O O Bi O B O B Bi O Bi B O O Bi O O B O O O", "tags": "10011111001101001000000010101101100110010001010000011001001111001111100122122122222111111222112121112121222112121222112211221121211122121222111111111111111111111111", "positions_angstrom": [[5.779, 5.707, 9.78], [6.033, 1.217, 6.216], [3.886, 8.082, 8.532], [3.994, 6.748, 11.991], [0.883, 2.371, 11.583], [0.265, 7.327, 11.648], [-0.014, 0.764, 9.438], [6.558, 4.333, 10.216], [4.447, 2.524, 7.943], [1.002, 2.716, 5.18], [1.002, 8.762, 13.728], [7.466, 1.764, 10.932], [8.086, 0.843, 7.902], [1.532, 7.539, 9.628], [3.244, 1.565, 8.473], [6.092, 9.52, 7.748], [2.767, 7.807, 11.924], [9.304, 9.105, 7.951], [6.905, 5.936, 5.945], [1.547, 9.244, 5.783], [5.449, 5.414, 8.195], [9.769, 4.477, 8.412], [0.288, 3.91, 7.312], [2.596, 6.413, 5.906], [8.299, 4.219, 14.519], [10.462, 9.365, 5.504], [8.358, 9.938, 10.079], [6.982, 0.121, 6.919], [5.298, 7.649, 12.334], [3.793, 5.766, 13.246], [2.14, 1.703, 5.794], [1.726, 5.089, 11.154], [6.128, 8.41, 11.171], [4.805, 9.402, 8.72], [7.857, 9.764, 5.85], [8.875, 3.368, 9.224], [2.535, 1.575, 9.927], [8.753, 5.523, 7.722], [1.642, 5.239, 5.308], [1.387, 3.844, 12.192], [5.622, 3.816, 6.044], [9.032, 7.354, 5.887], [8.516, 5.862, 6.158], [7.965, 0.209, 11.439], [4.952, 2.414, 6.392], [1.139, 1.012, 10.617], [9.152, 8.893, 6.316], [4.192, 6.049, 5.887], [2.104, 0.169, 5.242], [2.278, 7.878, 5.201], [9.487, 4.816, 5.297], [4.383, 5.902, 10.632], [1.342, 10.047, 11.364], [5.515, 5.344, 6.559], [2.284, 7.912, 8.284], [5.237, 9.41, 10.255], [2.138, 6.531, 7.461], [2.01, 1.713, 7.43], [9.16, 10.484, 8.821], [1.324, 8.579, 12.176], [0.871, 6.323, 10.476], [7.83, 3.332, 10.507], [3.814, 0.082, 8.31], [1.738, 9.137, 7.387], [10.386, 5.465, 9.552], [9.187, 0.346, 12.437], [6.607, 7.117, 10.185], [2.7, 3.644, 13.134], [6.601, 1.223, 15.776], [0.465, 4.179, 5.722], [3.65, 2.209, 5.445], [7.002, 9.493, 12.012], [7.862, 9.731, 23.801], [2.614, 2.72, 23.819], [8.22, 8.07, 19.784], [2.615, 9.724, 23.806], [5.058, 6.217, 23.868], [2.694, 7.865, 19.698], [6.487, 2.72, 22.327], [10.302, 2.724, 23.865], [7.862, 2.727, 23.795], [1.242, 9.725, 22.335], [10.304, 6.227, 23.858], [6.862, 2.788, 19.964], [1.349, 2.924, 20.263], [1.79, 7.487, 17.962], [3.928, 6.132, 19.721], [5.555, 2.807, 18.037], [8.026, 4.576, 19.691], [2.614, 6.227, 23.817], [5.058, 2.714, 23.862], [1.244, 2.726, 22.344], [2.552, 4.533, 19.662], [5.095, 1.553, 16.357], [10.627, 4.474, 22.049], [4.875, 10.086, 17.479], [2.651, 7.972, 21.855], [6.749, 9.551, 20.227], [9.008, 4.46, 17.512], [7.42, 2.412, 16.731], [7.899, 7.974, 21.85], [7.43, 4.772, 16.194], [10.625, 7.976, 22.043], [5.825, 0.89, 18.714], [2.654, 4.477, 21.862], [9.157, 7.975, 23.432], [3.906, 0.967, 23.44], [7.649, 0.76, 19.752], [1.399, 6.288, 20.19], [7.9, 4.482, 21.846], [10.663, 10.042, 18.671], [5.057, 9.717, 23.865], [9.246, 6.186, 19.587], [10.304, 9.725, 23.858], [9.154, 0.975, 23.429], [7.897, 0.975, 21.843], [1.459, 9.481, 20.061], [6.761, 6.31, 20.189], [10.626, 0.978, 22.045], [5.371, 0.968, 22.044], [9.652, 8.305, 18.202], [10.064, 1.788, 15.61], [5.376, 4.471, 22.052], [3.906, 7.967, 23.441], [9.507, 2.946, 19.614], [5.446, 6.625, 18.531], [9.154, 4.474, 23.432], [10.684, 6.228, 18.091], [6.488, 9.72, 22.332], [5.488, 4.133, 16.01], [1.144, 9.755, 16.708], [8.78, 0.614, 18.048], [2.65, 0.979, 21.855], [5.374, 7.968, 22.05], [7.072, 7.907, 18.038], [7.864, 6.226, 23.811], [1.287, 4.608, 18.134], [1.245, 6.225, 22.34], [6.493, 6.221, 22.338], [3.909, 4.468, 23.445], [9.472, 2.384, 17.288], [4.433, 8.457, 18.665], [9.254, 9.856, 20.143], [6.549, 4.747, 18.223], [7.185, 1.429, 14.313], [6.616, 10.141, 16.262], [8.369, 8.369, 16.293], [4.446, 6.081, 16.844], [10.817, 2.524, 19.499], [3.334, 4.662, 15.223], [2.482, 10.13, 16.826], [9.16, 2.11, 13.703], [8.561, 3.99, 11.785], [9.024, 5.549, 13.099], [3.28, 4.656, 13.86], [3.007, 0.348, 17.845], [0.279, 4.441, 13.219], [1.76, 7.812, 15.553], [3.943, 3.466, 18.763], [0.559, 1.625, 18.476], [4.41, 4.996, 16.03], [3.412, 9.482, 16.019], [7.4, 6.617, 15.665], [10.325, 6.845, 16.131]]}, "run_times": ["melt and quench of 2 cells with the learned potential PET-MAD, 64 runs (164 atoms): 2,165 to 8,249 s each on 4 vCPUs (AMD EPYC, Intel Xeon).", "r²SCAN relaxation, 128 runs (164 atoms): 113 to 926 s each on 16 vCPUs (AMD EPYC, Intel Xeon).", "HSE06 single point, 4 runs (164 atoms): 850 to 1,168 s each on 16 vCPUs (Intel Xeon)."]}